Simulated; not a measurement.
{"formula": "CaMnO3", "space_group": "Pnma", "property": "Raman spectrum", "method": {"name": "harmonic modes at Γ, from force constants by displacements in r²SCAN+U, and Raman tensors by perturbation theory in PBEsol, with Placzek's formula for a powder's areas at 532 nm and 300 K, off resonance", "program": "The DFT code, with our own scripts for the modes, their symmetries and their areas", "known_error": "In our tests on 11 magnets with a gap, ten of them with a U, half of 62 measured Raman lines were met within 1.2%, and nine in ten within 3.8%."}, "notes": ["Strongest means of largest area. Widths aren't calculated, and a narrow line may stand taller.", "At third order the DFT code takes a magnet only in a GGA without a U, whose gap is usually far too narrow, and the response may then be several times too large. So the lines' areas, the permittivity and any longitudinal frequency are unsettled, and nothing that rests on them counts as a value.", "Only a few kinds of bond are examined in naming a mode's motion, so it may also stretch others.", "Scattering by magnons is left out.", "The remaining notes are on the crystal's structure and ground state.", "In our tests on oxides, the gap in r²SCAN with a U missed measured ones by 0.5 eV on average, and was about as often too wide as too narrow.", "r²SCAN+U can choose the wrong magnetic order, or give one to a crystal that really has none."], "caution": "Some of these results are doubtful; see the notes after them.", "values": {"lines_allowed_by_symmetry": 24, "strongest_line_cm-1": null, "strongest_line_percent_of_area": null, "strongest_line_efficiency_1e-9_per_cm_per_sr": null, "total_efficiency_1e-9_per_cm_per_sr": null, "lines": [{"frequency_cm-1": 161, "symmetry": "Ag", "area_percent_of_strongest": null, "kinetic_energy_and_motion": "Ca 61%, O 39%"}, {"frequency_cm-1": 176, "symmetry": "Ag", "area_percent_of_strongest": null, "kinetic_energy_and_motion": "O 60%, Ca 40%"}, {"frequency_cm-1": 184, "symmetry": "B2g", "area_percent_of_strongest": null, "kinetic_energy_and_motion": "Ca 65%, O 35%"}, {"frequency_cm-1": 192, "symmetry": "B2g", "area_percent_of_strongest": null, "kinetic_energy_and_motion": "O 69%, Ca 31%"}, {"frequency_cm-1": 194, "symmetry": "B1g", "area_percent_of_strongest": null, "kinetic_energy_and_motion": "O 90%"}, {"frequency_cm-1": 229, "symmetry": "B3g", "area_percent_of_strongest": null, "kinetic_energy_and_motion": "Ca 94%"}, {"frequency_cm-1": 246, "symmetry": "B2g", "area_percent_of_strongest": null, "kinetic_energy_and_motion": "Ca 96%"}, {"frequency_cm-1": 262, "symmetry": "B1g", "area_percent_of_strongest": null, "kinetic_energy_and_motion": "Ca 68%, O 32%"}, {"frequency_cm-1": 266, "symmetry": "Ag", "area_percent_of_strongest": null, "kinetic_energy_and_motion": "Ca 81%, O 19%"}, {"frequency_cm-1": 288, "symmetry": "Ag", "area_percent_of_strongest": null, "kinetic_energy_and_motion": "O 95%"}, {"frequency_cm-1": 335, "symmetry": "B3g", "area_percent_of_strongest": null, "kinetic_energy_and_motion": "O 94%"}, {"frequency_cm-1": 339, "symmetry": "Ag", "area_percent_of_strongest": null, "kinetic_energy_and_motion": "O 88%"}, {"frequency_cm-1": 380, "symmetry": "B1g", "area_percent_of_strongest": null, "kinetic_energy_and_motion": "O 80%, Ca 20%"}, {"frequency_cm-1": 382, "symmetry": "B2g", "area_percent_of_strongest": null, "kinetic_energy_and_motion": "O 95%"}, {"frequency_cm-1": 445, "symmetry": "B2g", "area_percent_of_strongest": null, "kinetic_energy_and_motion": "O 99%"}, {"frequency_cm-1": 466, "symmetry": "B3g", "area_percent_of_strongest": null, "kinetic_energy_and_motion": "O 100%"}, {"frequency_cm-1": 474, "symmetry": "Ag", "area_percent_of_strongest": null, "kinetic_energy_and_motion": "O 99%"}, {"frequency_cm-1": 497, "symmetry": "B2g", "area_percent_of_strongest": null, "kinetic_energy_and_motion": "O 99%"}, {"frequency_cm-1": 588, "symmetry": "B1g", "area_percent_of_strongest": null, "kinetic_energy_and_motion": "O 100%; stretches Mn–O"}, {"frequency_cm-1": 593, "symmetry": "B3g", "area_percent_of_strongest": null, "kinetic_energy_and_motion": "O 100%; stretches Mn–O"}, {"frequency_cm-1": 594, "symmetry": "Ag", "area_percent_of_strongest": null, "kinetic_energy_and_motion": "O 100%; stretches Mn–O"}, {"frequency_cm-1": 722, "symmetry": "B1g", "area_percent_of_strongest": null, "kinetic_energy_and_motion": "O 98%; stretches Mn–O"}, {"frequency_cm-1": 736, "symmetry": "B2g", "area_percent_of_strongest": null, "kinetic_energy_and_motion": "O 100%; stretches Mn–O"}, {"frequency_cm-1": 764, "symmetry": "B3g", "area_percent_of_strongest": null, "kinetic_energy_and_motion": "O 100%; stretches Mn–O"}], "optical_modes_by_where_symmetry_allows_them": {"Raman": "7Ag + 5B1g + 7B2g + 5B3g", "infrared": "9B1u + 7B2u + 9B3u", "neither Raman nor infrared": "8Au"}, "mean_electronic_permittivity_in_PBEsol": null}, "structure": {"cell": {"a": 5.281, "b": 7.433, "c": 5.248}, "sites": [["Ca", "4c", 0.0381, 0.25, 0.4929], ["Mn", "4a", 0, 0, 0], ["O", "4c", 0.4879, 0.25, 0.5697], ["O", "8d", 0.2121, 0.5361, 0.7112]], "relaxed_in": "r²SCAN+U (U = 1.7 eV on Mn)", "starting_structure": "a calculated one from the Materials Project"}, "ground_state": {"method": "r²SCAN+U", "program": "dft", "energy_above_hull_meV_per_atom": 12, "magnetic_order": "antiferromagnetic"}, "notes_on_the_results": {"notes": ["This crystal's measured lines, matched by symmetry and order, are as quoted by Bhattacharjee et al. (arXiv:0712.3948).", "By the unsettled areas, the line of largest area, at 176 cm⁻¹ and of symmetry Ag, has an efficiency of 809 × 10⁻⁹ per cm and steradian, and 25% of the area of all the lines. Together, they have 3275 × 10⁻⁹ per cm and steradian.", "In the vibration at 176 cm⁻¹, with the largest move of an atom taken as 0.1 Å, the first-order changes of length include 0.00 to +0.02 Å for Mn–O (1.90 Å long) and −0.16 to +0.11 Å for Ca–O (2.31 to 2.58 Å long, and changing most at 2.54).", "For the three strongest lines by the unsettled areas, the sites with at least 15% of the kinetic energy are: O2 (45%), Ca (40%) and O1 (15%) in the Ag line at 176 cm⁻¹; O1 (38%), Ca (31%) and O2 (31%) in the B2g line at 192 cm⁻¹; Ca (61%) and O2 (38%) in the Ag line at 161 cm⁻¹. An element's sites are numbered in the structure's order.", "With a least direct gap of only 0.75 eV in PBEsol, the Raman strengths are rough, and in our test a gap of 1.2 eV gave ZnO the wrong strongest line. They grow fast as a gap narrows, so any error in the gap shows in them, and a laser of 2.33 eV that is near the real gap, or above it, gives other strengths, by resonance.", "A separate calculation of its harmonic spectrum, by frozen waves, found no imaginary mode at its own wavevectors."]}, "run_times": {"this_property": ["r²SCAN+U finite-difference Γ-point phonons with their ground state (20 atoms, 72 k-points, spin-polarised): 13 min on 16 vCPUs (AMD EPYC).", "PBEsol single point (20 atoms, 54 k-points, spin-polarised): 14 s on 4 vCPUs (AMD EPYC).", "PBEsol single point (20 atoms, 200 k-points, spin-polarised): 12 s on 16 vCPUs (AMD EPYC).", "PBEsol DFPT Raman tensors and χ⁽²⁾ with their ground state (20 atoms, 75 k-points, 800-point k-mesh for the field's response in a reduced basis, spin-polarised): 1.8 h on 32 vCPUs (AMD EPYC).", "PBEsol single point with band energies, 6 runs (20 atoms, 200 k-points, spin-polarised): from 16 s (bands at 37 k-points) to 29 s (bands at 182 k-points) on 16 vCPUs (AMD EPYC), summing to 2.0 min.", "Together these used 63 vCPU-hours."]}}